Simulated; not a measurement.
{"formula": "PdGeF6", "space_group": "R-3", "property": "Bader charges", "method": {"name": "r²SCAN, with Bader's analysis of the density", "program": "our DFT code", "known_error": "In our tests on over 100 crystals, our DFT code's and VASP's mean charges of an element differed by 0.01 e in the median, and by about 0.3 e at most, in perchlorates, where our DFT code's match a calculation with all the electrons."}, "notes": ["A Bader charge is not an oxidation state: in a salt it's usually smaller, and in an alloy it also counts how the atoms share the space.", "Our own script averages the atoms' charges, and gives any maximum of the density on a bond between two like atoms of a non-metal or metalloid to those atoms.", "The remaining notes are on the crystal's structure and ground state.", "r²SCAN can choose the wrong magnetic order, or give one to a crystal that really has none."], "caution": "The crystal's structure or ground state is in some doubt; see the notes after the results.", "values": {"mean_charges_e": {"Pd": 1.43, "Ge": 2.81, "F": -0.71}, "mean_basin_volumes_Å3": {"Pd": 14.7, "Ge": 5.4, "F": 13.3}}, "structure": {"cell": {"a": 5.009, "c": 13.786}, "sites": [["Pd", "3a", 0, 0, 0], ["Ge", "3b", 0, 0, 0.5], ["F", "18f", -0.0012, 0.2935, 0.5754]], "relaxed_in": "r²SCAN", "starting_structure": "a calculated one, made by putting other elements into a structure from the Materials Project or the Crystallography Open Database and relaxing it with the learned potential PET-OMat"}, "ground_state": {"method": "r²SCAN", "program": "our DFT code", "energy_above_hull_meV_per_atom": 0, "magnetic_order": "antiferromagnetic"}, "notes_on_the_results": {"notes": ["The remaining notes are on the crystal's structure and ground state.", "Without a U, the gap in r²SCAN of a compound with moments on an open d shell can be several times too narrow."]}, "run_times": {"this_property": ["Our DFT code, r²SCAN single point with Bader charges (16 atoms, 256 k-points, spin-polarised): 13 s on 16 vCPUs (AMD EPYC)."]}}